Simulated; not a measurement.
{"formula": "Sr2CaWO6", "space_group": "P2_1/c", "property": "Seebeck coefficient against doping and temperature", "of": {"carriers": "electrons"}, "method": {"name": "Boltzmann equation at a constant relaxation time, on HSE06's bands with spin–orbit coupling, as our own script fitted them to its levels and r²SCAN's", "program": "The DFT code and BoltzTraP2 26.3.1", "known_error": "In our only tests with gaps over 1 eV in r²SCAN, on three oxides and TiCoSb, whose gaps reach 2.2 eV, it fell short of all 14 measured coefficients, typically by a third. Our checks add no k-points between the lines that a note describes, so a value can occasionally be off by several times what they show, above all where many bands cross near an edge, as in a supercell."}, "notes": ["Each mass is that of one parabolic band with as many electrons and the same conductivity or Seebeck coefficient.", "The values without an axis are for grains of all orientations side by side. In so low a symmetry the axes are the conductivity's principal ones, which are found anew at each doping and temperature.", "While one sign of carrier conducts, the coefficient depends on how the relaxation time changes with energy, and not on its length. The second set of values has scattering in proportion to the density of states, which in doped crystals missed measurements by more, nearly always falling short, and sometimes had the wrong sign.", "Doping only moves the Fermi level in the static crystal's bands, which is crude at 10²¹ per cm³. Phonon drag and polarons are left out, and whether the crystal can be so doped or so heated isn't calculated.", "The remaining notes are on the crystal's structure and ground state.", "In a wide-gap oxide of Ti, V, Nb, Ta, Mo or W, the gap in r²SCAN is typically 0 to 15% below the measured edge of absorption, by our tests."], "caution": "Some of these results are doubtful; see the notes after them.", "values": {"net_doping_per_cm3": [1e+18, 1e+19, 1e+20, 1e+21], "seebeck_coefficient_microvolt_per_K": {"300 K": [-544, -350, -186, -87], "600 K": [-692, -494, -304, -144], "900 K": [-756, -558, -362, -178]}, "seebeck_coefficient_with_scattering_by_density_of_states_microvolt_per_K": {"300 K": [-451, -256, -86, -24], "600 K": [-571, -374, -187, -60], "900 K": [-650, -452, -259, -98]}, "seebeck_coefficient_by_axis_microvolt_per_K": {"best conducting": {"300 K": [-534, -339, -174, -96], "600 K": [-679, -482, -293, -151], "900 K": [-750, -552, -357, -181]}, "second": {"300 K": [-537, -342, -177, -81], "600 K": [-692, -496, -319, -140], "900 K": [-768, -569, -372, -177]}, "third": {"300 K": [-571, -378, -217, -82], "600 K": [-707, -508, -303, -140], "900 K": [-750, -552, -356, -175]}}, "conductivity_over_relaxation_time_1e18_per_ohm_m_s": {"300 K": [0.024, 0.24, 2.2, 18], "600 K": [0.019, 0.19, 1.9, 16], "900 K": [0.016, 0.15, 1.5, 14]}, "conductivity_over_relaxation_time_by_axis_1e18_per_ohm_m_s": {"best conducting": {"300 K": [0.03, 0.3, 2.7, 19], "600 K": [0.022, 0.22, 2.1, 17], "900 K": [0.017, 0.17, 1.6, 14]}, "second": {"300 K": [0.024, 0.24, 2.2, 18], "600 K": [0.018, 0.18, 1.8, 17], "900 K": [0.016, 0.16, 1.6, 14]}, "third": {"300 K": [0.017, 0.17, 1.8, 16], "600 K": [0.017, 0.17, 1.7, 14], "900 K": [0.014, 0.14, 1.4, 12]}}, "fermi_level_above_the_conduction_band_bottom_eV": {"300 K": [-0.09, -0.03, 0.05, 0.17], "600 K": [-0.26, -0.14, -0.02, 0.14], "900 K": [-0.47, -0.29, -0.11, 0.1]}, "conductivity_mass_in_electron_masses": {"300 K": [1.2, 1.2, 1.3, 1.6], "600 K": [1.5, 1.5, 1.5, 1.8], "900 K": [1.8, 1.8, 1.8, 2.1]}, "seebeck_mass_in_electron_masses": {"300 K": [1.5, 1.5, 1.8, 3.0], "600 K": [2.3, 2.3, 2.4, 2.9], "900 K": [2.5, 2.6, 2.6, 2.6]}, "highest_power_factor_over_relaxation_time_1e10_W_per_m_K2_s": {"300 K": 14, "600 K": 33, "900 K": 43}, "doping_at_that_power_factor_per_cm3": {"300 K": 9e+20, "600 K": 1e+21, "900 K": 1e+21}, "seebeck_coefficient_at_that_power_factor_microvolt_per_K": {"300 K": -90, "600 K": -144, "900 K": -178}, "with_a_coefficient_of_at_least_100_microvolt_per_K": {"highest_power_factor_over_relaxation_time_1e10_W_per_m_K2_s": {"300 K": 13}, "doping_at_that_power_factor_per_cm3": {"300 K": 7e+20}, "seebeck_coefficient_at_that_power_factor_microvolt_per_K": {"300 K": -101}}, "gap_of_these_bands_eV": 4.61}, "structure": {"cell": {"a": 5.759, "b": 5.876, "c": 10.026, "beta": 125.22}, "sites": [["Sr", "4e", 0.2391, 0.0426, 0.7485], ["Ca", "2a", 0, 0, 0], ["W", "2d", 0.5, 0, 0.5], ["O", "4e", 0.1918, 0.1874, 0.4602], ["O", "4e", 0.2691, 0.7325, 0.4524], ["O", "4e", 0.3557, 0.0271, 0.2733]], "relaxed_in": "r²SCAN", "starting_structure": "a measured one from the Crystallography Open Database"}, "ground_state": {"method": "r²SCAN", "program": "dft", "energy_above_hull_meV_per_atom": 0, "magnetic_order": "none"}, "notes_on_the_results": {"notes": ["The bands are r²SCAN's, corrected by a fit to HSE06's own levels at 38 k-points. Near the edges the fit misses a point that is left out of it by about 3 meV, on average.", "The bands have a gap of 4.61 eV, against a gap of 3.55 eV in r²SCAN with spin–orbit coupling.", "Within 0.3 eV of their bottom, the conduction bands have minima at Γ (one valley), at the zone-boundary point k = (0.5, 0.5, −0.5) (one valley, 0.06 eV higher), at the zone-boundary point k = (0.5, 0.5, −0.5) (one valley, 0.11 eV higher) and at Γ (one valley, 0.20 eV higher). Here k is in the reciprocal axes of the conventional cell. Valleys with a barrier of under 15 meV between them count as one. Where two bands cross, the interpolation can make the crossing look like a valley.", "The sums count the calculated bands' states within 1.2 eV of the band edges, with BoltzTraP2's limit on the Fermi function's argument (fd._FD_XMAX) set to 60. For the second set, our script finds the mean squared velocity at each energy in bins of 0.005 meV, on up to eight randomly shifted k-meshes.", "BoltzTraP2 interpolated the bands from 593 k-points that symmetry leaves distinct, and misses further points near the edges by about 1 meV. The crystal's lattice planes lie up to 8.2 Å apart, so each k-point near a band edge was put on a line of 12 across the zone, at right angles to those planes. As a check, the sums were repeated with lines of half as many, and with a Fourier series that is smoother from one line to the next, each time with other random shifts. That changes the given tables of Seebeck coefficients and conductivities by 1% or less, with a coefficient's size taken as at least 86 μV/K and at most 500.", "The highest power factor is sought among the dopings of 10¹⁷ to 10²¹ per cm³ that give the coefficient the carriers' own sign, and leave the Fermi level within 0.5 eV of the gap. At 600 and 900 K it is still rising at one of those limits. At 300 K its coefficient is under 100 μV/K in size, so the carriers' own conduction of heat would leave a poor thermoelectric."]}, "run_times": {"this_property": ["r²SCAN+SOC single point with band energies, 5 runs (20 atoms, 36 k-points): from 9 s (bands at 8 k-points) to 49 s (bands at 77 k-points) on 16 vCPUs (AMD EPYC), summing to 2.7 min.", "Gaussian-process model of a hybrid's correction to the bands, 3 runs: 1 to 2 s each on 4 vCPUs (Intel Xeon), summing to 5 s.", "HSE06+SOC single point with band energies, 3 runs (20 atoms, 18 k-points, light settings): from 69 s (bands at 9 k-points) to 85 s (bands at 12 k-points) on 32 vCPUs (AMD EPYC), summing to 3.9 min.", "r²SCAN+SOC single point with band energies, 5 runs (20 atoms, 36 k-points): from 1.8 min (bands at 84 k-points) to 2.9 min (bands at 83 k-points) on 16 vCPUs (Intel Xeon), summing to 11 min.", "BoltzTraP2, band interpolation and Boltzmann transport, 3 runs (20 atoms, 23 bands): from 30 s to 36 s (both of those: 593 irreducible k-points) on 4 vCPUs (AMD EPYC), summing to 1.7 min.", "BoltzTraP2, band interpolation and search for valleys (20 atoms, 23 bands, 181 irreducible k-points): 4 s on 4 vCPUs (AMD EPYC).", "Together these used 5.8 vCPU-hours."]}}